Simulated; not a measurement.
{"formula": "Cd2Si2AsP3", "space_group": "C2", "property": "surface energy and band edges", "of": {"face": "(1 1 -1)", "terminations": ["P, with Si at 0.16 Å beneath it as cut", "P, with CdSi at 0.18 Å beneath it as cut"]}, "method": {"name": "r²SCAN on a slab, with HSE06 for the band edges that are marked so", "program": "dft", "known_error": "In our tests on ten faces, ionisation energies were on average 0.4 eV off in HSE06 and 0.8 in r²SCAN, and up to 1.1 and 1.7 too low (MgO), and seven faces' affinities 0.3 and 0.4 eV off on average, and up to 0.9 and 1.2; the surface energy is untested."}, "notes": ["The band edges are the crystal's own, and leave out the face's states in the gap, which either side may hold.", "The cut breaks 4.6 Si–P (2.26 Å), 2.3 Cd–As (2.64 Å) and 2.3 Cd–P (2.58 Å) bonds per nm², for the two new faces together.", "The slab's two sides differ, so its energy and stress are their means, and any pair of numbers is in the order of the terminations.", "The slab is bare and stoichiometric. A learned potential (PET-OMat) chose its cut and starting positions, from which r²SCAN relaxed it, with its middle held. A reconstruction may have been missed.", "The remaining notes are on the crystal's structure and ground state.", "The gap in r²SCAN is typically 20 to 30% too narrow, by our tests."], "structure": {"cell": {"a": 12.007, "b": 5.73, "c": 5.77, "beta": 118.15}, "sites": [["Cd", "4c", 0.1289, 0, 0.8713], ["Si", "4c", 0.1271, 0.4871, 0.3822], ["As", "2a", 0, 0.7016, 0], ["P", "2b", 0, 0.2861, 0.5], ["P", "4c", 0.2497, 0.2394, 0.2969]], "relaxed_in": "r²SCAN", "starting_structure": "a calculated one from the Open Quantum Materials Database", "slab": {"atoms": 40, "thickness_A": 20.3, "surface_cell": {"a": 6.65, "b": 6.7, "gamma": 104.9}}}, "values": {"mean_surface_energy_J_per_m2": 0.76, "ionisation_energy_eV": [5.48, 5.42], "electron_affinity_eV": [3.95, 3.89], "ionisation_energy_hse06_eV": [5.71, 5.64], "electron_affinity_hse06_eV": [3.8, 3.74], "empty_surface_states_below_conduction_bottom_eV": 0.39, "mean_tensile_surface_stress_averaged_over_directions_N_per_m": 0.9, "outer_atoms_move_out_from_slab_middle_A": [{"P": 0.28}, {"P": 0.32}]}, "ground_state": {"method": "r²SCAN", "program": "dft", "energy_above_hull_meV_per_atom": 3, "magnetic_order": "none"}, "notes_on_the_results": {"notes": ["Another cut of this face gives 0.76 J/m², as the mean of its two sides."]}, "run_times": {"this_property": ["The learned potential PET-OMat, first guess at the structure, which DFT may not use (8 atoms): 11 s on 4 vCPUs (AMD EPYC).", "The learned potential PET-OMat, screening and relaxations of candidate slabs, 3 runs (at most 128 atoms): from 60 s (1 face) to 8.2 min (15 faces) on 16 vCPUs (AMD EPYC), summing to 11 min.", "r²SCAN single point, 19 runs: from 9 s (24 atoms, 12 k-points, cell with vacuum) to 2.3 min (32 atoms, 100 k-points, cell with vacuum) on 16 vCPUs (AMD EPYC), summing to 14 min.", "r²SCAN single point, 8 runs: from 9 s (8 atoms, 72 k-points) to 58 s (48 atoms, 3 k-points, cell with vacuum) on 4 vCPUs, summing to 3.1 min.", "r²SCAN relaxation in a fixed cell, 2 runs (24 atoms, 9 k-points, cell with vacuum, 5 steps): 40 to 65 s each on 4 vCPUs.", "r²SCAN relaxation in a fixed cell, 8 runs (cell with vacuum): from 35 s (40 atoms, 9 k-points, 5 steps) to 95 s (64 atoms, 8 k-points, 7 steps) on 16 vCPUs (AMD EPYC), summing to 8.0 min.", "r²SCAN single point with band energies, 5 runs (cell with vacuum): from 53 s (40 atoms, 12 k-points, bands at 20 k-points) to 3.2 min (64 atoms, 15 k-points, bands at 22 k-points) on 16 vCPUs (AMD EPYC), summing to 9.2 min.", "r²SCAN single point with band energies, 2 runs (8 atoms, bands at 1 k-point): 9 s (60 k-points) and 9 s (48 k-points) on 4 vCPUs (AMD EPYC).", "HSE06 single point with band energies (8 atoms, 60 k-points, bands at 5 k-points): 30 s on 16 vCPUs (AMD EPYC).", "HSE06 single point, 5 runs (cell with vacuum): from 2.5 min (24 atoms, 4 k-points) to 2.1 h (48 atoms, 6 k-points) on 16 vCPUs (AMD EPYC), summing to 3.1 h.", "Together these used 61 vCPU-hours.", "These runs were for 6 cuts of its faces together."]}}